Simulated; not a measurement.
{"formula": "MgFe2O4", "space_group": "Imma", "property": "band gap and magnetic moments under pressure", "method": {"name": "r²SCAN+U (U = 2.5 eV on Fe), from cells of slightly less and more volume with the shape and atoms relaxed, at 0 K", "program": "dft", "known_error": "In our tests of r²SCAN on nine mostly stiff crystals without moments, the gap's dE/d ln V was on average 1.0 eV from the measured one and its dE/dP 7 meV per GPa, though a soft crystal's error per GPa can be many times that, and those tests say nothing of a magnet's slopes."}, "notes": ["The remaining notes are on the crystal's structure and ground state.", "In our tests on oxides, the gap in r²SCAN with a U missed measured ones by 0.5 eV on average, and was about as often too wide as too narrow.", "r²SCAN+U can choose the wrong magnetic order, or give one to a crystal that really has none."], "caution": "Some of these results are doubtful; see the notes after them.", "values": {"gap_slope_with_pressure_meV_per_GPa": -8.0, "gap_slope_with_log_volume_eV": 1.46, "least_direct_gap_slope_with_log_volume_eV": 0.84, "log_moment_slope_with_log_volume": 0.12, "hydrostatic_bulk_modulus_GPa": 184}, "measured": ["Measured on MgFe2O4 (spinel, Fd-3m): bulk modulus 170.5 GPa (300 K, powder XRD equation of state).", "Measured on MgFe2O4 (alloy, Fd-3m): bulk modulus 176.3 GPa (ultrasonics at 300 MPa)."], "structure": {"cell": {"a": 5.928, "b": 5.93, "c": 8.367}, "sites": [["Mg", "4a", 0, 0, 0], ["Fe", "4c", 0.25, 0.25, 0.25], ["Fe", "4e", 0, 0.25, 0.6194], ["O", "8h", 0, 0.0133, 0.2483], ["O", "8i", 0.2406, 0.25, 0.0117]], "relaxed_in": "r²SCAN+U (U = 2.5 eV on Fe)", "starting_structure": "a calculated one from the Materials Project"}, "ground_state": {"method": "r²SCAN+U", "program": "dft", "energy_above_hull_meV_per_atom": 0, "band_gap_eV": 1.83, "magnetic_order": "ferrimagnetic"}, "notes_on_the_results": {"notes": ["With 2% less and more volume (steps of 0.02 in ln V), and the shape and atoms relaxed, in the same magnetic order, the pressure changes by +3.83 and −3.53 GPa, which is a bulk modulus of 184 GPa. Each 1% of volume changes a by 0.34%, b by 0.34% and c by 0.32%.", "The r²SCAN+U gap changes by −31 meV when squeezed and by +28 meV when stretched, so dE/d ln V is 1.46 eV and dE/dP is −8.0 meV per GPa.", "The least direct gap changes by −19 meV when squeezed and by +15 meV when stretched, so its dE/d ln V is 0.84 eV and its dE/dP is −4.6 meV per GPa.", "The integral of the spin density's size, which is 1.26 μB per atom, changes by −0.25% when squeezed and by +0.24% when stretched, so d ln m/d ln V is 0.12.", "A slope of under 1 eV in the volume is within the method's error, so even its sign is unsure."]}, "run_times": {"this_property": ["r²SCAN+U relaxation in a fixed cell, 6 runs (14 atoms, 300 k-points, spin-polarised): from 9 s (1 step) to 23 s (4 steps) on 16 vCPUs (AMD EPYC), summing to 1.8 min.", "r²SCAN+U single point with band energies, 3 runs (14 atoms, 300 k-points, spin-polarised): from 8 s (bands at 55 k-points) to 16 s (bands at 56 k-points) on 16 vCPUs (AMD EPYC), summing to 35 s.", "Together these used 38 vCPU-minutes."]}}